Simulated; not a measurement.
{"formula": "CsCuMnSe3", "space_group": "P2_1/m", "property": "electric field gradients and quadrupole couplings", "method": {"name": "r²SCAN+rVV10", "program": "dft", "known_error": "In our tests on 74 crystals, none a known magnet or with a U, 83 quadrupole couplings lay typically 10% from the measured ones, but small ones can be far off, and in four salts with nearly degenerate d orbitals Fe's Mössbauer splittings were mostly 1.6 to 3 times too large."}, "notes": ["The gradients are for atoms at rest. Vzz is the tensor's principal value of largest size. A coupling is the size of eQVzz/h, for the isotope's tabulated quadrupole moment Q (Stone, IAEA, INDC(NDS)-0833, 2021). A site's number counts its element's sites in the structure's order.", "The gradients are those of the magnetic state, whose order, uneven filling of the orbitals or slight distortion can give a site a gradient or an asymmetry that the structure's symmetry forbids. Where it makes a site's atoms differ, the largest is given. An NQR line leaves out the hyperfine field of that order, which would split it.", "The remaining notes are on the crystal's structure and ground state.", "Without a U, r²SCAN+rVV10 can turn an insulating sulfide or selenide with moments into a metal, as r²SCAN did GaV₄S₈ in our tests, though most such metals had no gap in HSE06 either.", "r²SCAN+rVV10 can give a metal moments that are too large, or that the real one lacks, and can choose the wrong order."], "caution": "Some of these results are doubtful; see the notes after them.", "values": {"sites": {"Cs": {"Vzz_1e21_V_per_m2": -9.22, "asymmetry": 0.85, "isotope": "133Cs", "quadrupole_coupling_size_MHz": 0.764, "highest_NQR_line_MHz": 0.151}, "Cu": {"Vzz_1e21_V_per_m2": 2.0, "asymmetry": 0.84, "Vzz_axis": "at 90° to its shortest bond (to Se)", "isotope": "63Cu", "quadrupole_coupling_size_MHz": 10.7, "highest_NQR_line_MHz": 5.92}, "Mn": {"Vzz_1e21_V_per_m2": -0.85, "asymmetry": 0.84, "isotope": "55Mn", "quadrupole_coupling_size_MHz": 6.77, "highest_NQR_line_MHz": 1.84}, "Se1": {"Vzz_1e21_V_per_m2": -9.53, "asymmetry": 0.73}, "Se2": {"Vzz_1e21_V_per_m2": -9.79, "asymmetry": 0.06}, "Se3": {"Vzz_1e21_V_per_m2": 5.37, "asymmetry": 0.96}}}, "structure": {"cell": {"a": 8.956, "b": 3.807, "c": 9.828, "beta": 115.5}, "sites": [["Cs", "2e", 0.2384, 0.25, 0.2686], ["Cu", "2e", 0.0719, 0.25, 0.5948], ["Mn", "2e", 0.6802, 0.25, 0.1484], ["Se", "2e", 0.1347, 0.25, 0.8607], ["Se", "2e", 0.5163, 0.25, 0.8668], ["Se", "2e", 0.773, 0.25, 0.4301]], "relaxed_in": "r²SCAN+rVV10", "starting_structure": "a calculated one from the Alexandria database"}, "ground_state": {"method": "r²SCAN+rVV10", "program": "dft", "energy_above_hull_meV_per_atom": 33, "magnetic_order": "ferromagnetic", "kind_of_order_is_decided_in_this_method": false}, "notes_on_the_results": {"notes": ["By Löwdin's projections, Cu's d orbitals hold 9.73 electrons, and dxy + dx²−y² − (dxz + dyz)/2 − dz² is +0.04, with z along the axis of Vzz. These counts move charge from anions to cations, so they compare only between sites with like neighbours, and to about 0.03 electron. A positive imbalance makes Vzz more positive, but uneven p orbitals, which aren't counted, often outweigh it.", "At Cs, Mn, Se1, Se2 and Se3, a coarser mesh of k-points may change the gradient by up to a quarter, or by 0.04 × 10²¹ V/m² where it is small.", "Where the asymmetry is near 1, Vzz's sign and axis say little.", "The remaining notes are on the crystal's structure and ground state.", "The magnetic order is undecided, since the lowest states are too close to rank with confidence."]}, "run_times": {"this_property": ["r²SCAN+rVV10 single point with electric field gradients, 2 runs (12 atoms, spin-polarised): 87 s (280 k-points) and 2.8 min (616 k-points) on 16 vCPUs (Intel Xeon).", "r²SCAN+rVV10 single point (12 atoms, 336 k-points, spin-polarised): 3.4 min on 16 vCPUs (Intel Xeon).", "Together these used 2.0 vCPU-hours."]}}